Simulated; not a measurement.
{"formula": "Sc2ZrAg", "space_group": "Imm2", "property": "Bader charges", "method": {"name": "r²SCAN, with Bader's analysis of the density", "program": "our DFT code", "known_error": "In our tests on over 100 crystals, our DFT code's and VASP's mean charges of an element differed by 0.01 e in the median, and by about 0.3 e at most, in perchlorates, where our DFT code's match a calculation with all the electrons."}, "notes": ["Sites are numbered by element in the order of the structure's list, and are given only where an element's atoms differ by 0.05 e or more.", "A Bader charge is not an oxidation state: in a salt it's usually smaller, and in an alloy it also counts how the atoms share the space.", "Our own script averages the atoms' charges, and gives any maximum of the density on a bond between two like atoms of a non-metal or metalloid to those atoms.", "Electrons between the atoms, as in an electride, count as an atom's unless the density has a maximum there."], "caution": "The crystal's structure or ground state is in some doubt; see the notes after the results.", "values": {"mean_charges_e": {"Sc": 1.19, "Zr": -0.49, "Ag": -1.89}, "charges_of_unlike_sites_e": {"Sc1": 1.03, "Sc2": 1.35}, "mean_basin_volumes_Å3": {"Sc": 14.2, "Zr": 28.7, "Ag": 30.2}}, "structure": {"cell": {"a": 3.43, "b": 4.894, "c": 10.416}, "sites": [["Sc", "2a", 0, 0, 0], ["Sc", "2b", 0, 0.5, 0.2218], ["Zr", "2a", 0, 0, 0.4516], ["Ag", "2b", 0, 0.5, 0.7197]], "relaxed_in": "r²SCAN", "starting_structure": "a calculated one from the Alexandria database"}, "ground_state": {"method": "r²SCAN", "program": "our DFT code", "energy_above_hull_meV_per_atom": 101, "magnetic_order": "none"}, "notes_on_the_results": {"notes": ["The remaining notes are on the crystal's structure and ground state.", "Another structure of this formula, one from Alexandria in space group P4/mmm, lies 71 meV per atom below the crystal."]}, "run_times": {"this_property": ["Our DFT code, r²SCAN single point with Bader charges (4 atoms, 2,560 k-points): 45 s on 4 vCPUs (AMD EPYC)."]}}